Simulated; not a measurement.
{"formula": "CoCr2Te4", "space_group": "C2/m", "property": "plasma frequency and Fermi velocity", "method": {"name": "r²SCAN", "program": "The DFT code and BoltzTraP2 26.3.1", "known_error": "In our tests on 28 metals, its plasma frequencies missed the measured ones by 13% in the median and were mostly too high, most of all in the magnets Fe and FeSn, at 1.7 and 2.6 times the measured."}, "notes": ["BoltzTraP2 interpolated the bands from 952 irreducible k-points. The sums over the Fermi surface are at 300 K, without spin–orbit coupling. The plasma frequency is Drude's, unscreened. All electrons are taken to have one mean free path λ, which isn't calculated. Correlations that make electrons heavier are left out.", "These are the figures of the magnetic order that is given, and can change much with that order.", "The remaining notes are on the crystal's structure and ground state.", "r²SCAN can give a metal moments that are too large, or that the real one lacks, and can choose the wrong order.", "r²SCAN puts the magnetic metals Cr, Fe and Co too low in energy beside many of their compounds, so this crystal's energy above the hull may be too high."], "structure": {"cell": {"a": 13.533, "b": 4.031, "c": 6.894, "beta": 120.33}, "sites": [["Co", "2a", 0, 0, 0], ["Cr", "4i", 0.2543, 0, 0.2668], ["Te", "4i", 0.1198, 0, 0.454], ["Te", "4i", 0.3737, 0, 0.0354]], "relaxed_in": "r²SCAN", "starting_structure": "a calculated one from the Materials Project"}, "values": {"plasma_frequency_eV": 2.77, "rms_fermi_velocity_1e5_m_per_s": 4.78, "resistivity_times_mean_free_path_1e-16_ohm_m2": 32.8, "lowest_plasma_frequency_eV": 2.15, "highest_plasma_frequency_eV": 3.09, "resistivity_times_mean_free_path_along_best_axis_1e-16_ohm_m2": 26.4, "resistivity_times_mean_free_path_along_worst_axis_1e-16_ohm_m2": 55.1, "spin_polarisation_of_current_percent": 65}, "ground_state": {"method": "r²SCAN", "program": "dft", "energy_above_hull_meV_per_atom": 31, "magnetic_order": "ferromagnetic"}, "notes_on_the_results": {"notes": ["The plasma frequency is 3.09 eV along b, 2.99 at 2° from a and 2.15 at 2° from the normal to the ab plane, with a root mean square of 2.77.", "The resistivity times λ is 26.4 × 10⁻¹⁶ Ω m² along b, 28.1 along a and 55.1 normal to the ab plane, with a harmonic mean of 32.8.", "The mean plasma frequency is 2.52 eV for the majority spin and 1.16 eV for the minority spin, which add in squares. In these sums the two spins have 0.18 and 0.12 states per eV and atom, with root-mean-square velocities of 5.53 and 3.22 × 10⁵ m/s. With one relaxation time, the current's spin polarisation is 65%, in favour of the majority spin."]}, "run_times": {"this_property": ["r²SCAN single point with band energies, 6 runs (7 atoms, 560 k-points, spin-polarised): from 29 s (bands at 137 k-points) to 44 s (bands at 320 k-points) on 16 vCPUs, summing to 3.5 min.", "BoltzTraP2, band interpolation and Boltzmann transport, 3 runs (7 atoms, 8 bands): from 5 s (137 irreducible k-points) to 9 s (952 irreducible k-points) on 4 vCPUs (AMD EPYC), summing to 20 s.", "Together these used 58 vCPU-minutes."]}}